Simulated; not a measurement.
{"formula": "CsCo2P6O18", "space_group": "C2/m", "property": "magnetic ground state among collinear orders", "method": {"name": "r²SCAN+U (U = 2.3 eV on Co)", "program": "dft", "known_error": "On oxides and halides with a U in our tests, it told rightly whether a magnet has a net moment or is an antiferromagnet in 158 of 184, missed measured ordered moments by 0.3 μB on average, and gave an order to 10 of 11 that really have none. Its competing phases and elements may have used any of our builds. Put on one zero, their energies agreed within 0.13 meV per atom in nine of ten, but about one magnetic run in fifty ended in another state."}, "notes": ["The moments are spins alone, and a site's is that within a sphere whose radius is about 0.4 of its atom's shortest bond.", "A label such as O3 counts that element's sites, in the structure's order."], "caution": "Some of these results are doubtful; see the notes after them.", "values": {"magnetic_order": "antiferromagnetic", "kind_of_order_is_decided_in_this_method": false, "net_moment_μB_per_formula_unit": 0.0, "site_moments_μB": {"Co": [2.9, -2.9], "O3": [0.03, -0.03], "O4": [0.06, -0.06], "O5": [0.05, -0.05]}, "list_of_orders": [{"order": "spins opposed in none of the Co–Co pairs at 5.10 Å, none at 6.35 Å and all at 6.40 Å", "energy_meV_per_magnetic_atom": -4.2}, {"order": "the ground state's order (spins opposed in none of the Co–Co pairs at 5.10 Å, all at 6.35 Å and all at 6.40 Å)", "energy_meV_per_magnetic_atom": -4.2}, {"order": "spins opposed in none of the Co–Co pairs at 5.10 Å, half at 6.35 Å and half at 6.40 Å", "energy_meV_per_magnetic_atom": -2.1}, {"order": "spins opposed in none of the Co–Co pairs at 5.10 Å, all at 6.35 Å and none at 6.40 Å", "energy_meV_per_magnetic_atom": -0.1}, {"order": "parallel spins", "energy_meV_per_magnetic_atom": 0}, {"order": "spins opposed in all of the Co–Co pairs at 5.10 Å, all at 6.35 Å and none at 6.40 Å", "energy_meV_per_magnetic_atom": 21}]}, "structure": {"cell": {"a": 12.808, "b": 12.694, "c": 5.1, "beta": 110.95}, "sites": [["Cs", "2a", 0, 0, 0], ["Co", "4f", 0.25, 0.25, 0.5], ["P", "4h", 0, 0.2524, 0.5], ["P", "8j", 0.1664, 0.3815, 0.9323], ["O", "4i", 0.3644, 0, 0.1614], ["O", "8j", 0.0486, 0.3294, 0.7613], ["O", "8j", 0.0925, 0.1915, 0.458], ["O", "8j", 0.1869, 0.3704, 0.2372], ["O", "8j", 0.2449, 0.1552, 0.1736]], "relaxed_in": "r²SCAN+U (U = 2.3 eV on Co)", "starting_structure": "a guess, made by putting other elements into another crystal's structure, and relaxing or resizing it with learned potentials"}, "ground_state": {"method": "r²SCAN+U", "program": "dft", "energy_above_hull_meV_per_atom": 0}, "notes_on_the_results": {"notes": ["By their coarse meshes of k-points, the list's energies can be several meV off.", "Spins are parallel out to 5.10 Å, and opposed in all of the Co–Co pairs at 6.35 Å and in all at 6.40 Å. The spins form alternating (110) layers, 4.4 Å apart.", "This is the lowest state found from 12 collinear starts. The list's distances and energies, per Co, are from rougher runs with fewer k-points, on the structure relaxed from parallel spins. With the full k-points, and relaxed only where that promised a gain, this state lies 4.3 meV per Co below parallel spins. Relaxing this order promised next to no gain, so its structure is the one to which the parallel start relaxed. The list leaves out further states, from +5.0 up.", "The electrons with a U may settle in several states, and this is the lowest that a search found in this cell.", "The ground state's Fermi level lies about 0.2 eV above a gap of about 1.0 eV, with 1 electron between them for every 27 atoms, and about 0.1 eV below a gap of about 2.2 eV, with 1 hole between them for every 27 atoms. A functional without exact exchange, or a high symmetry, can spread out a carrier that the real crystal traps.", "The crystal comes out as a metal with its U, which suits insulators: a U favours moments, and an order of charges or orbitals that would open a gap can be missed."]}}